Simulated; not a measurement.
{"formula": "Au2InAl", "space_group": "R-3m", "property": "Bader charges", "method": {"name": "r²SCAN, with Bader's analysis of the density", "program": "our DFT code", "known_error": "In our tests on over 100 crystals, our DFT code's and VASP's mean charges of an element differed by 0.01 e in the median, and by about 0.3 e at most, in perchlorates, where our DFT code's match a calculation with all the electrons."}, "notes": ["A Bader charge is not an oxidation state: in a salt it's usually smaller, and in an alloy it also counts how the atoms share the space.", "Our own script averages the atoms' charges, and gives any maximum of the density on a bond between two like atoms of a non-metal or metalloid to those atoms.", "Electrons between the atoms, as in an electride, count as an atom's unless the density has a maximum there.", "The values leave out spin–orbit coupling."], "values": {"mean_charges_e": {"Au": -1.22, "In": 0.5, "Al": 1.94}, "mean_basin_volumes_Å3": {"Au": 25.4, "In": 19.5, "Al": 6.8}}, "structure": {"cell": {"a": 3.331, "c": 24.086}, "sites": [["Au", "6c", 0, 0, 0.2409], ["In", "3a", 0, 0, 0], ["Al", "3b", 0, 0, 0.5]], "relaxed_in": "r²SCAN", "starting_structure": "a calculated one from the Alexandria database"}, "ground_state": {"method": "r²SCAN", "program": "our DFT code", "energy_above_hull_meV_per_atom": 111, "magnetic_order": "none"}, "notes_on_the_results": {"notes": ["The remaining notes are on the crystal's structure and ground state.", "Another structure of this formula, one from Alexandria in space group P2_1/m, lies 74 meV per atom below the crystal."]}, "run_times": {"this_property": ["Our DFT code, r²SCAN single point with Bader charges (4 atoms, 3,200 k-points): 28 s on 4 vCPUs (Intel Xeon)."]}}